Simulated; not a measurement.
{"series": "Exchange of hydroxide, oxide or water for C₆H₈O₇, to give M(IV) with 1 × citrate, at a net charge of −2", "what_changes": "the element M", "about": "These values are gathered from the members' own records, and the series may have further members that aren't given here. A pair of members is compared in the methods that have both. The methods disagree on it if two put it in opposite orders, each by more than any stated margin, and it's otherwise too close to tell if one is within that margin. Signs are counted likewise. A percentage is null where the mean size is within the margin. Agreement between methods doesn't show that they're right.", "quantities": [{"quantity": "log₁₀ K of exchange, with 12 outer waters", "methods_and_checks": ["Single points in def2-TZVPD and SMD water, with any CCSD(T) in a local approximation (DLPNO) and near its basis limit, on B3LYP-D4's structures and vibrations of the lowest forms that a learned potential proposed, at 25 °C. Any CCSD(T) has ωB97M-V's outer waters. All methods share their arrangements, which scatter by about 6 kJ/mol a solute, so small differences between members may be chance. We found too few measured constants of this sort to check it. As a rough guide, this is the check of our binding constants. Against 553 binding constants that were measured, or follow from measured constants, ωB97M-V's values with 12 outer waters were 2.5 powers of ten off on average (50% of their mean size), with a mean error of +1.8."], "members": [{"member": "Si", "note": "[SiO₂(OH)₂]²⁻ + C₆H₈O₇ ⇌ [Si(C₆H₅O₇)(OH)₃]²⁻ + H₂O.", "ωB97M-V": 14.4, "PBE0-D3(BJ)": 13.0, "r²SCAN-D4": 11.3, "CCSD(T)": 14.3}, {"member": "Ti", "note": "[TiO(OH)₄]²⁻ + C₆H₈O₇ ⇌ [Ti(C₆H₅O₇)(OH)₃]²⁻ + 2 H₂O.", "ωB97M-V": 19.7, "PBE0-D3(BJ)": 19.8, "r²SCAN-D4": 18.2}, {"member": "Ge", "note": "[Ge(OH)₆]²⁻ + C₆H₈O₇ ⇌ [Ge(C₆H₄O₇)(OH)₂(H₂O)]²⁻ + 3 H₂O.", "ωB97M-V": 16.6, "PBE0-D3(BJ)": 18.1, "r²SCAN-D4": 14.0}, {"member": "Sn", "note": "[Sn(OH)₆]²⁻ + C₆H₈O₇ ⇌ [Sn(C₆H₅O₇)(OH)₃]²⁻ + 3 H₂O.", "ωB97M-V": 16.2, "PBE0-D3(BJ)": 17.3, "r²SCAN-D4": 14.2}, {"member": "Hf", "note": "[Hf(OH)₆]²⁻ + C₆H₈O₇ ⇌ [Hf(C₆H₅O₇)(OH)₃]²⁻ + 3 H₂O. Its record lists a doubt.", "ωB97M-V": 19.0, "PBE0-D3(BJ)": 21.3, "r²SCAN-D4": 18.0}], "agreement": {"margin": 0.5, "all methods": {"on_each_member's_sign": {"agree": 5, "disagree": 0}, "on_each_pair's_order": {"agree": 8, "disagree": 1, "too_close_to_tell": 1}}, "PBE0-D3(BJ) against ωB97M-V": {"on_each_member's_sign": {"agree": 5, "disagree": 0}, "on_each_pair's_order": {"agree": 8, "disagree": 1, "too_close_to_tell": 1}, "mean_difference": 0.72, "mean_absolute_difference_as_percent_of_the_mean_size": 7.5, "mean_absolute_difference_in_changes_between_members_as_percent_of_their_mean_size": 65.7}, "r²SCAN-D4 against ωB97M-V": {"on_each_member's_sign": {"agree": 5, "disagree": 0}, "on_each_pair's_order": {"agree": 8, "disagree": 0, "too_close_to_tell": 2}, "mean_difference": -2.04, "mean_absolute_difference_as_percent_of_the_mean_size": 11.9, "mean_absolute_difference_in_changes_between_members_as_percent_of_their_mean_size": 39.6}}}, {"quantity": "log₁₀ K of exchange, with no outer waters", "methods_and_checks": ["Single points in def2-TZVPD and SMD water, with any CCSD(T) in a local approximation (DLPNO) and near its basis limit, on B3LYP-D4's structures and vibrations of the lowest forms that a learned potential proposed, at 25 °C. Each species' form was chosen by ωB97M-V, allowing for outer waters, and so needn't be its lowest without them, or in another method. We found too few measured constants of this sort to check it. As a rough guide, this is the check of our binding constants. Against 553 binding constants that were measured, or follow from measured constants, ωB97M-V's values with no outer waters were 9.3 powers of ten off on average (185% of their mean size), with a mean error of +9.3."], "members": [{"member": "Si", "note": "[SiO₂(OH)₂]²⁻ + C₆H₈O₇ ⇌ [Si(C₆H₅O₇)(OH)₃]²⁻ + H₂O.", "ωB97M-V": 29.6, "PBE0-D3(BJ)": 31.4, "r²SCAN-D4": 31.1, "LC-ωPBE-D3(BJ)": 31.4, "CCSD(T)": 29.5}, {"member": "Ti", "note": "[TiO(OH)₄]²⁻ + C₆H₈O₇ ⇌ [Ti(C₆H₅O₇)(OH)₃]²⁻ + 2 H₂O.", "ωB97M-V": 29.7, "PBE0-D3(BJ)": 31.6, "r²SCAN-D4": 31.9, "LC-ωPBE-D3(BJ)": 31.2}, {"member": "Ge", "note": "[Ge(OH)₆]²⁻ + C₆H₈O₇ ⇌ [Ge(C₆H₄O₇)(OH)₂(H₂O)]²⁻ + 3 H₂O.", "ωB97M-V": 26.7, "PBE0-D3(BJ)": 27.9, "r²SCAN-D4": 26.6, "LC-ωPBE-D3(BJ)": 28.7}, {"member": "Sn", "note": "[Sn(OH)₆]²⁻ + C₆H₈O₇ ⇌ [Sn(C₆H₅O₇)(OH)₃]²⁻ + 3 H₂O.", "ωB97M-V": 25.4, "PBE0-D3(BJ)": 27.3, "r²SCAN-D4": 25.8, "LC-ωPBE-D3(BJ)": 27.8}, {"member": "Hf", "note": "[Hf(OH)₆]²⁻ + C₆H₈O₇ ⇌ [Hf(C₆H₅O₇)(OH)₃]²⁻ + 3 H₂O. Its record lists a doubt.", "ωB97M-V": 28.9, "PBE0-D3(BJ)": 31.7, "r²SCAN-D4": 30.2, "LC-ωPBE-D3(BJ)": 31.4}], "agreement": {"margin": 0.5, "all methods": {"on_each_member's_sign": {"agree": 5, "disagree": 0}, "on_each_pair's_order": {"agree": 7, "disagree": 0, "too_close_to_tell": 3}}, "PBE0-D3(BJ) against ωB97M-V": {"on_each_member's_sign": {"agree": 5, "disagree": 0}, "on_each_pair's_order": {"agree": 7, "disagree": 0, "too_close_to_tell": 3}, "mean_difference": 1.92, "mean_absolute_difference_as_percent_of_the_mean_size": 6.8, "mean_absolute_difference_in_changes_between_members_as_percent_of_their_mean_size": 28.7}, "r²SCAN-D4 against ωB97M-V": {"on_each_member's_sign": {"agree": 5, "disagree": 0}, "on_each_pair's_order": {"agree": 9, "disagree": 0, "too_close_to_tell": 1}, "mean_difference": 1.06, "mean_absolute_difference_as_percent_of_the_mean_size": 3.9, "mean_absolute_difference_in_changes_between_members_as_percent_of_their_mean_size": 49.6}, "LC-ωPBE-D3(BJ) against ωB97M-V": {"on_each_member's_sign": {"agree": 5, "disagree": 0}, "on_each_pair's_order": {"agree": 7, "disagree": 0, "too_close_to_tell": 3}, "mean_difference": 2.04, "mean_absolute_difference_as_percent_of_the_mean_size": 7.3, "mean_absolute_difference_in_changes_between_members_as_percent_of_their_mean_size": 22.6}}}, {"quantity": "the product's shortest bond from the centre to that ligand, in Å", "methods_and_checks": ["B3LYP-D4 in C-PCM water, with no outer waters. Each species' form was chosen by ωB97M-V, allowing for outer waters, and so needn't be its lowest without them, or in another method."], "members": [{"member": "Si", "note": "In [Si(C₆H₅O₇)(OH)₃]²⁻.", "B3LYP-D4": 1.686}, {"member": "Ti", "note": "In [Ti(C₆H₅O₇)(OH)₃]²⁻.", "B3LYP-D4": 1.979}, {"member": "Ge", "note": "In [Ge(C₆H₄O₇)(OH)₂(H₂O)]²⁻.", "B3LYP-D4": 1.842}, {"member": "Sn", "note": "In [Sn(C₆H₅O₇)(OH)₃]²⁻.", "B3LYP-D4": 2.082}, {"member": "Hf", "note": "In [Hf(C₆H₅O₇)(OH)₃]²⁻.", "B3LYP-D4": 2.171}]}]}